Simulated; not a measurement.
{"formula": "Sc3InC", "space_group": "Pm-3m", "property": "orbital make-up of the electronic states", "method": {"name": "r²SCAN, with Löwdin's projections of the states", "program": "our DFT code", "known_error": "In our tests on 61 crystals, our DFT code and VASP agreed within 0.05 eV on a centre and 1 point on a share nine times in ten, but another choice of orbitals often changes a share by 10 to 60% of itself, and typically moves a centre by 0.1 eV, or by 0.3 for an early metal's d and 0.7 for a metal's p."}, "notes": ["Our DFT code projects the states on free atoms' orbitals, made orthogonal by Löwdin's method, and our own script averages over energy, so counts and shares are approximate.", "A shell's centre is the mean energy of the middle 80% of its filled states, over all its element's atoms, and its marks are the means around their 10% and 90% points. Its count includes its share of the bonds, so a formally empty shell has one too.", "Energies are from the Fermi level, and states are counted down to −17 eV. A shell may have gaps between its marks, so its centre is a mean and needn't be a level. Weight in a distant band can pull a mark far out, and the centre too.", "Densities of states are of both spins, and are converged to about 5%, except beside narrow peaks and in dips. Those at the Fermi level are averaged over about 0.1 eV, so beside a steep edge they take in its tail.", "The rest of the states lies in shells that aren't named, such as most elements' outer s, or in no orbital, as between the atoms. Most metals' empty p shells aren't projected on, so their neighbours' counts and shares take in part of that weight.", "The d shell of Sc is wide enough to take in part of the neighbours' states, so its weight in the filled states and at the Fermi level can be too high.", "These states are calculated without spin–orbit coupling, which would split In 5p."], "structure": {"cell": {"a": 4.543}, "sites": [["Sc", "3c", 0, 0.5, 0.5], ["In", "1a", 0, 0, 0], ["C", "1b", 0.5, 0.5, 0.5]], "relaxed_in": "r²SCAN", "starting_structure": "a calculated one from the Materials Project"}, "values": {"filled_shells": {"Sc 3d": {"electrons_per_atom": 1.7, "centre_eV": -1.87, "lower_mark_eV": null, "upper_mark_eV": -0.6}, "In 5s": {"electrons_per_atom": 1.2, "centre_eV": -5.7, "lower_mark_eV": -6.3, "upper_mark_eV": -3.8}, "In 5p": {"electrons_per_atom": 2.9, "centre_eV": -1.51, "lower_mark_eV": -3.5, "upper_mark_eV": -0.7}, "C 2p": {"electrons_per_atom": 3.5, "centre_eV": -2.42, "lower_mark_eV": -3.7, "upper_mark_eV": -1.4}}, "states_at_the_fermi_level_per_eV_per_atom": 0.068, "mean_states_per_eV_per_atom_in_ranges_from_the_fermi_level": {"−1.5 to 0 eV": 0.64, "−0.3 to 0 eV": 0.083, "0 to 0.3 eV": 0.16, "0 to 1.5 eV": 0.45}, "shares_at_the_fermi_level_percent": {"Sc 3d": 90, "In 5p": 5, "C 2p": 1, "the rest": 4}, "states_at_the_fermi_level_per_eV_per_atom_of_its_element": {"Sc 3d": 0.1, "In 5s": 0.0, "In 5p": 0.018, "C 2p": 0.002}}, "ground_state": {"method": "r²SCAN", "program": "our DFT code", "energy_above_hull_meV_per_atom": 0, "magnetic_order": "none"}, "notes_on_the_results": {"notes": ["Part of Sc 3d lies far down, among the s bands, which pull its lower mark down to −6.0 eV, so that isn't given as a value.", "Within 1.5 eV of the Fermi level the density of states, per eV and atom and averaged over about 0.1 eV, is highest (1.20) at −0.70 eV. It stays above half of that from −1.83 to −0.53 eV. Within 1.5 eV of the Fermi level it is lowest (0.050) at −0.10 eV."]}, "run_times": {"this_property": ["Our DFT code, r²SCAN single point with density of states (5 atoms, 8×8×8 k-mesh, 15×15×15 k-mesh for the density of states): 6 s on 4 vCPUs (AMD EPYC)."]}}